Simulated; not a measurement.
{"formula": "SrGdCuTe2Se", "space_group": "Cmcm", "property": "a calculation that gave no result", "of": {"calculation": "magnetocrystalline anisotropy", "settings": {"functional": "r2SCAN", "self-consistent": true}}, "method": {"name": "magnetocrystalline anisotropy, for the crystal as relaxed in r²SCAN+rVV10", "program": "dft"}, "notes": ["The remaining notes are on the crystal's structure and ground state.", "Without spin–orbit coupling, a narrow gap in r²SCAN+rVV10 of a compound of Sb, Te, Hg or Tl can be too wide as well as too narrow.", "With spin–orbit coupling a gap in r²SCAN+rVV10 is usually too narrow, so it needn't be nearer the real one than the gap without.", "r²SCAN+rVV10 can choose the wrong magnetic order, or give one to a crystal that really has none."], "caution": "The crystal's structure or ground state is in some doubt; see the notes after the results.", "structure": {"cell": {"a": 4.273, "b": 14.283, "c": 10.814}, "sites": [["Sr", "4c", 0, 0.2688, 0.25], ["Gd", "4a", 0, 0, 0], ["Cu", "4c", 0, 0.5259, 0.25], ["Te", "8f", 0, 0.3541, 0.5666], ["Se", "4c", 0, 0.93, 0.25]], "relaxed_in": "r²SCAN+rVV10", "starting_structure": "a calculated one from the Open Quantum Materials Database"}, "ground_state": {"method": "r²SCAN+rVV10", "program": "dft", "energy_above_hull_meV_per_atom": 6, "magnetic_order": "antiferromagnetic", "kind_of_order_is_decided_in_this_method": false}, "notes_on_the_results": {"notes": ["The anisotropy is not settled, since with spin–orbit coupling the moments end in another state. The finest k-mesh has 81 points, with a smearing of 0.05 eV.", "The remaining notes are on the crystal's structure and ground state.", "The magnetic order is undecided, since the lowest states are too close to rank with confidence.", "The gap depends on the order: in r²SCAN+rVV10 and on the same k-points, another state, with a net moment of 7.0 μB per formula unit, has a gap that is 0.18 eV narrower."]}, "run_times": {"this_calculation": ["r²SCAN single point with force-theorem magnetic anisotropy, stopped by an error, 2 runs (12 atoms, 81 k-points, spin-polarised): 2.2 to 16 min each on 16 vCPUs (Intel Xeon).", "r²SCAN single point (12 atoms, 81 k-points, spin-polarised): 14 s on 16 vCPUs (Intel Xeon).", "pymatgen, Ewald sums of magnetic dipoles: 1 s on 4 vCPUs (AMD EPYC).", "r²SCAN+SOC single point (12 atoms, 81 k-points): 27 min on 16 vCPUs (Intel Xeon).", "Together these used 12 vCPU-hours."]}}